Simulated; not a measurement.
{"formula": "BaHo2ZnO5", "space_group": "Pnma", "property": "relaxed structure and ground state", "method": {"name": "LDA", "program": "our DFT code", "in_general": "The crystal is relaxed with density functional theory in our DFT code, a plane-wave PAW code, using LDA, the local density approximation, with spin. DFT starts from a learned potential's guess (PET-MAD or PET-OMat) where that lies near the starting structure, and from the starting structure too where the guess goes far. A few collinear magnetic orders are tried wherever a moment survives, and the relaxation keeps the starting symmetry unless such an order lowers it. All this is at 0 K, for perfectly ordered crystals, without zero-point energy, spin–orbit coupling, a Hubbard U or long-range dispersion forces.", "caveats": ["Holding 4f in the core can leave false steps in formation energy against La and Lu, which keep it in the valence. We haven't measured them in LDA. A frozen 4f shell overstates the lanthanides' contraction. In our r²SCAN tests against measured cells, insulators' volumes were typically 2% too large with Pr or Nd and 1 to 2% too small with Dy to Tm, against 0.5% too large with Y, La or Lu.", "Its PAW files were made for PBE, and in tests two programs' LDA formation energies typically differed by 0.01 eV per atom, and by 0.02 in oxides.", "Our PAW files hold the 4f electrons of Ho in the core, as those of a trivalent ion, so its 4f moments and levels are left out unless a method treats that shell by name."]}, "notes": ["Ho is calculated as trivalent, with its 4f electrons held in the core, so their moment and levels are left out. Its PAW file is pslibrary's, regenerated by Quantum ESPRESSO 7.5's atomic code with an added f projector that was set by agreement with VASP.", "Holding 4f in the core can leave false steps in formation energy against La and Lu, which keep it in the valence. We haven't measured them in LDA. A frozen 4f shell overstates the lanthanides' contraction. In our r²SCAN tests against measured cells, insulators' volumes were typically 2% too large with Pr or Nd and 1 to 2% too small with Dy to Tm, against 0.5% too large with Y, La or Lu."], "structure": {"cell": {"a": 12.071, "b": 5.591, "c": 6.908}, "sites": [["Ba", "4c", 0.1001, 0.25, 0.0774], ["Ho", "4c", 0.2075, 0.25, 0.6213], ["Ho", "4c", 0.4252, 0.25, 0.9016], ["Zn", "4c", 0.349, 0.25, 0.3096], ["O", "4c", 0.3993, 0.25, 0.5764], ["O", "8d", 0.065, 0.502, 0.6666], ["O", "8d", 0.2243, 0.0008, 0.36]], "relaxed_in": "LDA", "starting_structure": "a measured one from the Crystallography Open Database", "before_relaxation": {"space_group": "Pnma", "cell": {"a": 12.348, "b": 5.714, "c": 7.074}, "sites": [["Ba", "4c", 0.0997, 0.25, 0.0765], ["Ho", "4c", 0.208, 0.25, 0.6201], ["Ho", "4c", 0.4256, 0.25, 0.8995], ["Zn", "4c", 0.3504, 0.25, 0.3099], ["O", "4c", 0.4029, 0.25, 0.577], ["O", "8d", 0.0719, 0.503, 0.6618], ["O", "8d", 0.2218, 0.004, 0.3447]]}}, "values": {"volume_Å3_per_atom": 12.95, "density_g_per_cm3": 8.73, "formation_energy_eV_per_atom": -3.273, "band_gap_eV": 3.09, "least_direct_gap_eV": 3.09, "magnetic_order_without_4f_moments": "none"}, "measured": ["Measured at an unlisted temperature: a = 12.348 Å, b = 5.714 Å and c = 7.074 Å (Nakamura et al., Journal of the Ceramic Society of Japan 126, 292, 2018; COD 1549363). The relaxed volume is 6.6% smaller. In the measured cell, the relaxed fractional coordinates put every atom within 0.12 Å of its measured place."], "notes_on_the_results": {"notes": ["Relaxed BaHo₂ZnO₅: space group Pnma, 36 atoms in the primitive cell, 12.95 Å³ per atom, 8.73 g/cm³", "Neighbours: Ba has 11 O at 2.65 to 3.20 Å and 1 Zn at 3.13 Å. Ho1 and Ho2 have 7 O at 2.25 to 2.34 Å and 1 Zn at 2.75 to 2.96 Å. Zn has 5 O (1 at 1.94, 2 at 1.99 and 2 at 2.08 Å) and 2 Ho at 2.75 and 2.96 Å [ZnO₅ square pyramid]. O1 has 1 Zn at 1.94 Å, 2 Ho at 2.27 and 2.34 Å and 3 Ba (1 at 2.65 and 2 at 2.80 Å). O2 and O3 have 1 Zn at 1.99 to 2.08 Å, 3 Ho at 2.25 to 2.32 Å and 2 Ba at 2.83 to 3.20 Å. The shortest Ho–Ho distance is 3.26 Å, Ba–Ho 3.41 Å and Ba–Ba 3.85 Å.", "Formation energy: −3.273 eV per atom, from bcc Ba (space group Im-3m), hcp Ho (space group P6_3/mmc), hcp Zn (space group P6_3/mmc) and O₂ molecules.", "Magnetism: no moments survive from a start with parallel spins. Ho's 4f moment is left out, since its 4f electrons are held in the core.", "Band gap (LDA): 3.09 eV, direct, at Γ."]}, "run_times": {"this_calculation": ["The learned potential PET-OMat, first guess at the structure, which DFT may not use (36 atoms): 9 s on 4 vCPUs (AMD EPYC).", "Our DFT code, LDA single point, 2 runs (36 atoms): 25 s (80 k-points) and 61 s (24 k-points, spin-polarised) on 4 vCPUs (AMD EPYC).", "Our DFT code, LDA relaxation (36 atoms, 24 k-points, 7 steps): 52 s on 16 vCPUs (Intel Xeon).", "Our DFT code, LDA single point with band energies (36 atoms, 24 k-points, bands at 60 k-points): 17 s on 16 vCPUs (AMD EPYC).", "Our DFT code, LDA single point with band energies (36 atoms, 24 k-points, bands at 4 k-points): 27 s on 4 vCPUs (AMD EPYC).", "Together these used 27 vCPU-minutes."]}}